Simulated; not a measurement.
{"material": "HfO2 with Al on 6.25% of the cation sites, Ti on 3.12% of the cation sites and compensating vacancies on 1.56% of the O sites, stress-free", "series": ["Fluorite oxides with 2 Al on cation sites, 1 Ti on cation sites and 1 anion vacancy, in a cell of 32 formula units, stress-free: the host changes", "HfO2 with 2 Al on cation sites, 1 X on cation sites and 1 anion vacancy, in a cell of 32 formula units, stress-free: the element X changes", "HfO2 with 2 X on cation sites, 1 Ti on cation sites and 1 anion vacancy, in a cell of 32 formula units, stress-free: the element X changes", "HfO2 with 2n Al on cation sites, n Ti on cation sites and n anion vacancies, in a cell of 32 formula units, stress-free: the number n changes"], "method": "Plane-wave PAW DFT in our DFT code, with static nuclei, in a neutral periodic cell of 32 formula units, Hf29Al2TiO63. Structures were searched with the learned potential PET-MAD, which also proposed the steps, and relaxed on r²SCAN+rVV10's forces at the k-point (¼, ¼, ¼). Values in r²SCAN, PBEsol and LDA are each relaxed again in that functional, on its own lattice, and HSE06's are single points on the r²SCAN+rVV10 structures. Energies, gaps and charges are taken on four k-points that include Γ, after a search for lower electronic states, which also tries spin in the main method, and in the others if the gap is narrow. A gap is between the last filled and the first empty level there, a defect's included. The smooth cutoff is centred at 570 eV, or 510 eV in HSE06. The cell's edges are free and its angles held, but for the monoclinic phase's own. The polar phase's long axis is a, its polar and spacer layers alternate along b, and its polar axis is c. Space groups are those of the pure oxides. Each phase was tested for a plateau by relaxing its atoms further, towards 0.001 eV/Å, and then its cell if they moved, and any fall of over 0.5 meV per formula unit was kept. The cations are in one fixed quasi-random arrangement. Coordinations are Hoppe's effective ones, with their weighted bond lengths. PET-MAD tried each compensating vacancy or guest anion on each site in turn, separately in each stress-free phase. The search for the tetragonal phase leans against forms in which Hf and Zr lose their eighth bond, and of two searches for a sevenfold phase, one that keeps it whole is preferred to one that half collapses. Two cells' levels are lined up by the mean electrostatic potential at their O atoms. There is no vibrational, surface or interface energy.", "known_errors": ["The checks against measurements give mean differences, for r²SCAN+rVV10 unless another method is named. Our marks were set beforehand. A value's is in brackets, and changes between compositions or stresses have to be within 50% of their size, with 80% going the right way.", "The polar phase's lattice constants, against measured ones of HfO2 with Ce, Y or Zr and of ZrO2: 0.6% off on 16 values (mark 1%). This met our marks.", "The HSE06 gap, against a film of Hf0.5Zr0.5O2: 6% too high on 1 value (mark 10%). This met our marks.", "The tetragonal phase's energy over the monoclinic's at 0 K, against the heats of that change in hot HfO2 and ZrO2: 28% too high on 2 values (mark 30%); the change is 98% off. This missed our marks.", "Whether the dopants with which one lab found a high remanent polarisation (Y, La, Sr, Ba, Nd, Sm and Er) favour polar over monoclinic HfO2, at 6.25%, more than those with a low one (Al, Ga, In, Mg, Co and Ni): 42 of 42 pairs go the right way. This met our marks. The order within either group wasn't tested.", "Which way HfO2's phases move with more Y, Sr, Ba, Mg or Ce, against experiment: 5 of 6 go the right way. This met our marks. The wrong one is Mg's.", "Other dopants weren't checked, nor the effects of vacancies or strain.", "VASP's r²SCAN+rVV10 differs by 6% on 23 energies (of 36 meV per formula unit on average).", "In undoped crystals, on 33 energies (of 47 meV per formula unit on average), the differences from the RPA are 6% for r²SCAN+rVV10, 33% for r²SCAN, 13% for PBEsol, 35% for LDA and 50% for HSE06.", "A doped cell's stress-free phases are searched twice, the second time harder. So a lower form may remain.", "Another quasi-random arrangement of the dopants changed 84 energies between phases by 24% on average, and 28 meV per formula unit at most."], "doubts": ["Some of these results are doubtful; see the notes after them."], "energy_over_the_polar_phase_meV_per_formula_unit": {"monoclinic (P2₁/c)": {"r²SCAN+rVV10": -37.2, "r²SCAN": -54.0, "PBEsol": -52.3, "LDA": -41.1, "HSE06": -63.5, "methods_agree_on_the_sign": "yes"}, "antipolar orthorhombic (Pbca)": {"r²SCAN+rVV10": -9.5, "r²SCAN": -2.5, "PBEsol": -7.0, "LDA": -10.2, "HSE06": 2.7, "methods_agree_on_the_sign": "no"}, "tetragonal (P4₂/nmc)": {"r²SCAN+rVV10": -2.0, "r²SCAN": -2.9, "PBEsol": -0.2, "LDA": -2.9, "HSE06": -7.3, "methods_agree_on_the_sign": "too close to tell"}, "non-polar orthorhombic (Pbcn)": {"r²SCAN+rVV10": 45.0, "r²SCAN": 7.4, "PBEsol": 44.1, "HSE06": -12.2, "methods_agree_on_the_sign": "no among these, but there is no value in LDA"}}, "lowest_of_these": {"r²SCAN+rVV10": "monoclinic", "r²SCAN": "monoclinic", "PBEsol": "monoclinic", "LDA": "monoclinic", "HSE06": "monoclinic"}, "r²SCAN+rVV10_over_the_polar_phase_in_two_other_quasi_random_arrangements_searched_once_meV_per_formula_unit": [{"monoclinic": -38.8, "antipolar": -15.5, "tetragonal": 12.1, "Pbcn": 34.3}, {"monoclinic": -41.4, "antipolar": -17.9, "tetragonal": 4.9, "Pbcn": 44.1}], "changes": {"from": "HfO2, stress-free", "the monoclinic (P2₁/c) phase's energy over the polar phase's, in meV per formula unit": {"r²SCAN+rVV10": 7.0, "r²SCAN": 7.7, "PBEsol": 8.5, "LDA": 8.5, "HSE06": 5.8, "methods_agree_on_the_sign": "yes"}, "the antipolar orthorhombic (Pbca) phase's energy over the polar phase's, in meV per formula unit": {"r²SCAN+rVV10": 10.3, "r²SCAN": 13.5, "PBEsol": 9.7, "LDA": 8.4, "HSE06": 16.1, "methods_agree_on_the_sign": "yes"}, "the tetragonal (P4₂/nmc) phase's energy over the polar phase's, in meV per formula unit": {"r²SCAN+rVV10": -83.3, "r²SCAN": -85.6, "PBEsol": -75.5, "LDA": -71.2, "HSE06": -84.5, "methods_agree_on_the_sign": "yes"}, "the non-polar orthorhombic (Pbcn) phase's energy over the polar phase's, in meV per formula unit": {"r²SCAN+rVV10": -20.9, "r²SCAN": -13.0, "PBEsol": -18.5, "HSE06": -8.1, "methods_agree_on_the_sign": "yes among these, but there is no value in LDA"}, "the polar phase's gap, in eV": {"r²SCAN+rVV10": -1.25, "r²SCAN": -1.26, "PBEsol": -1.07, "LDA": -1.06, "HSE06": -1.11, "methods_agree_on_the_sign": "yes"}, "the polar phase's last filled and first empty levels, in eV": {"HSE06": [0.02, -1.1]}}, "phases": {"polar orthorhombic (Pca2₁)": {"search": "PET-MAD relaxed 91 starts, of which 91 kept this phase, and r²SCAN+rVV10 refined 18.", "r²SCAN+rVV10": {"a_b_c_A": [5.226, 4.986, 5.029], "volume_per_cation_site_A3": 32.76, "by_element": {"Al": {"coordination": 5.1, "bond_A": 1.913, "bader_charge_e": 2.59}, "Hf": {"coordination": 6.6, "bond_A": 2.122, "bader_charge_e": 2.73}, "Ti": {"coordination": 5.5, "bond_A": 1.951, "bader_charge_e": 2.35}, "O": {"coordination": 3.3, "bond_A": 2.1, "bader_charge_e": -1.38}}, "mean_anion_shifts_from_fluorite_A": {"tetragonal_along_a": 0.36, "polar_along_c": 0.236, "antipolar_along_c": 0.253}, "rms_shift_from_the_pure_phase_A": 0.16}, "r²SCAN": {"a_b_c_A": [5.25, 4.997, 5.044]}, "PBEsol": {"a_b_c_A": [5.222, 4.986, 5.027]}, "LDA": {"a_b_c_A": [5.17, 4.946, 4.984]}, "gap_eV": {"r²SCAN+rVV10": 3.73, "r²SCAN": 3.72, "PBEsol": 3.31, "LDA": 3.31, "HSE06": 5.03}, "lowest_sites_found": [{"what": "anion vacancy", "bonded_sites": ["Al", "Hf", "Hf"], "nearest_dopant_A": 2.1}]}, "monoclinic (P2₁/c)": {"search": "PET-MAD relaxed 91 starts, of which 91 kept this phase, and r²SCAN+rVV10 refined 18.", "r²SCAN+rVV10": {"a_b_c_A": [5.284, 5.087, 5.121], "angles_deg": [90.0, 90.0, 99.3], "volume_per_cation_site_A3": 33.96, "by_element": {"Al": {"coordination": 5.2, "bond_A": 1.923, "bader_charge_e": 2.59}, "Hf": {"coordination": 6.5, "bond_A": 2.115, "bader_charge_e": 2.72}, "Ti": {"coordination": 5.1, "bond_A": 1.96, "bader_charge_e": 2.35}, "O": {"coordination": 3.3, "bond_A": 2.098, "bader_charge_e": -1.37}}}, "r²SCAN": {"a_b_c_A": [5.303, 5.102, 5.129], "angles_deg": [90.0, 90.0, 99.3]}, "PBEsol": {"a_b_c_A": [5.274, 5.085, 5.131], "angles_deg": [90.0, 90.0, 99.6]}, "LDA": {"a_b_c_A": [5.217, 5.038, 5.096], "angles_deg": [90.0, 90.0, 99.6]}, "gap_eV": {"r²SCAN+rVV10": 3.66, "r²SCAN": 3.69, "PBEsol": 3.25, "LDA": 3.25, "HSE06": 4.92}, "last_filled_and_first_empty_levels'_shifts_from_the_polar_phase_eV": {"HSE06": [0.13, 0.03]}, "lowest_sites_found": [{"what": "anion vacancy", "bonded_sites": ["Al", "Hf", "Hf"], "nearest_dopant_A": 2.1}]}, "antipolar orthorhombic (Pbca)": {"search": "PET-MAD relaxed 91 starts, of which 91 kept this phase, and r²SCAN+rVV10 refined 13.", "r²SCAN+rVV10": {"a_b_c_A": [5.187, 4.971, 5.016], "volume_per_cation_site_A3": 32.33, "by_element": {"Al": {"coordination": 5.7, "bond_A": 1.968, "bader_charge_e": 2.6}, "Hf": {"coordination": 6.7, "bond_A": 2.126, "bader_charge_e": 2.73}, "Ti": {"coordination": 5.2, "bond_A": 1.96, "bader_charge_e": 2.31}, "O": {"coordination": 3.4, "bond_A": 2.108, "bader_charge_e": -1.37}}}, "r²SCAN": {"a_b_c_A": [5.198, 4.986, 5.031]}, "PBEsol": {"a_b_c_A": [5.187, 4.971, 5.015]}, "LDA": {"a_b_c_A": [5.144, 4.929, 4.97]}, "gap_eV": {"r²SCAN+rVV10": 3.46, "r²SCAN": 3.47, "PBEsol": 3.13, "LDA": 3.14, "HSE06": 4.68}, "last_filled_and_first_empty_levels'_shifts_from_the_polar_phase_eV": {"HSE06": [0.0, -0.35]}, "lowest_sites_found": [{"what": "anion vacancy", "bonded_sites": ["Al", "Hf", "Hf", "Ti"], "nearest_dopant_A": 2.2}]}, "tetragonal (P4₂/nmc)": {"search": "PET-MAD relaxed 115 starts, of which 115 kept this phase, and r²SCAN+rVV10 refined 18.", "r²SCAN+rVV10": {"a_b_c_A": [5.171, 5.034, 5.045], "volume_per_cation_site_A3": 32.83, "by_element": {"Al": {"coordination": 4.1, "bond_A": 1.794, "bader_charge_e": 2.58}, "Hf": {"coordination": 6.6, "bond_A": 2.129, "bader_charge_e": 2.73}, "Ti": {"coordination": 5.1, "bond_A": 1.922, "bader_charge_e": 2.35}, "O": {"coordination": 3.2, "bond_A": 2.095, "bader_charge_e": -1.38}}, "rms_shift_from_the_pure_phase_A": 0.34, "share_of_Hf_and_Zr_with_eight_bonds_of_those_that_vacancies_allow": 0.39}, "r²SCAN": {"a_b_c_A": [5.194, 5.046, 5.055]}, "PBEsol": {"a_b_c_A": [5.163, 5.034, 5.045]}, "LDA": {"a_b_c_A": [5.108, 4.992, 5.005]}, "gap_eV": {"r²SCAN+rVV10": 3.52, "r²SCAN": 3.54, "PBEsol": 3.1, "LDA": 3.09, "HSE06": 4.84}, "last_filled_and_first_empty_levels'_shifts_from_the_polar_phase_eV": {"HSE06": [0.01, -0.17]}, "lowest_sites_found": [{"what": "anion vacancy", "bonded_sites": ["Al", "Hf", "Hf", "Hf"], "nearest_dopant_A": 2.1}]}, "non-polar orthorhombic (Pbcn)": {"search": "PET-MAD relaxed 91 starts, of which 91 kept this phase, and r²SCAN+rVV10 refined 8.", "r²SCAN+rVV10": {"a_b_c_A": [5.645, 4.884, 5.158], "volume_per_cation_site_A3": 35.55, "by_element": {"Al": {"coordination": 5.4, "bond_A": 1.908, "bader_charge_e": 2.6}, "Hf": {"coordination": 5.7, "bond_A": 2.075, "bader_charge_e": 2.73}, "Ti": {"coordination": 5.6, "bond_A": 1.957, "bader_charge_e": 2.38}, "O": {"coordination": 2.9, "bond_A": 2.058, "bader_charge_e": -1.38}}}, "r²SCAN": {"a_b_c_A": [5.688, 4.879, 5.181]}, "PBEsol": {"a_b_c_A": [5.651, 4.886, 5.157]}, "gap_eV": {"r²SCAN+rVV10": 3.85, "r²SCAN": 3.81, "PBEsol": 3.45, "HSE06": 5.15}, "last_filled_and_first_empty_levels'_shifts_from_the_polar_phase_eV": {"HSE06": [-0.2, -0.07]}, "lowest_sites_found": [{"what": "anion vacancy", "bonded_sites": ["Al", "Hf", "Hf"], "nearest_dopant_A": 2.0}]}}, "r²SCAN+rVV10_structure_of_the_polar_phase": {"cell_A": [[10.452, 0.0, 0.0], [0.0, 9.971, 0.0], [0.0, 0.0, 10.059]], "fractional_positions": {"Al": "0.9927 0.0063 0.0042; 0.5328 0.4963 0.5147", "Hf": "0.0159 0.0085 0.4995; 0.9841 0.2401 0.2473; 0.9866 0.2333 0.7591; 0.0198 0.5117 0.0024; 0.0086 0.5074 0.5022; 0.9903 0.7514 0.2462; 0.9842 0.7461 0.7496; 0.2326 0.0141 0.2428; 0.2429 0.0096 0.7420; 0.2657 0.2490 0.0073; 0.2700 0.2486 0.4999; 0.2344 0.5085 0.7422; 0.2769 0.7293 0.0061; 0.2607 0.7351 0.4868; 0.5085 0.0086 0.0017; 0.5150 0.0073 0.4962; 0.4855 0.2545 0.2585; 0.4844 0.2451 0.7512; 0.5252 0.5103 0.9928; 0.4869 0.7390 0.2521; 0.4803 0.7341 0.7324; 0.7330 0.0107 0.2457; 0.7309 0.0076 0.7516; 0.7649 0.2419 0.0014; 0.7673 0.2411 0.5017; 0.7317 0.5077 0.2560; 0.7376 0.5093 0.7472; 0.7708 0.7453 0.9992; 0.7607 0.7412 0.4984", "Ti": "0.2192 0.5008 0.2617", "O": "0.1376 0.1590 0.1326; 0.1149 0.1452 0.3795; 0.1394 0.1468 0.6311; 0.1058 0.0910 0.8867; 0.0645 0.4133 0.1825; 0.1804 0.4128 0.4278; 0.0662 0.4064 0.6805; 0.1824 0.4092 0.9216; 0.1465 0.6363 0.1323; 0.1015 0.6395 0.3763; 0.1335 0.6429 0.6237; 0.1232 0.6593 0.8793; 0.0760 0.9089 0.1399; 0.1730 0.9010 0.4061; 0.0757 0.9063 0.6741; 0.3865 0.1204 0.1279; 0.3641 0.1120 0.3756; 0.3853 0.1046 0.6256; 0.3549 0.1157 0.8764; 0.3146 0.3610 0.1851; 0.4366 0.3551 0.4368; 0.3174 0.3399 0.6804; 0.4350 0.3438 0.9319; 0.4032 0.6216 0.1050; 0.3378 0.6195 0.3393; 0.3911 0.5980 0.5980; 0.3712 0.6040 0.8612; 0.3239 0.8549 0.1616; 0.4265 0.8435 0.4221; 0.3159 0.8375 0.6638; 0.3987 0.8612 0.9045; 0.6342 0.1460 0.1250; 0.6154 0.1456 0.3752; 0.6342 0.1436 0.6259; 0.6076 0.1426 0.8769; 0.5690 0.4116 0.1731; 0.6807 0.4088 0.4368; 0.5686 0.4110 0.6806; 0.6905 0.4120 0.9258; 0.6454 0.6460 0.1269; 0.5985 0.6294 0.3797; 0.6338 0.6386 0.6208; 0.6182 0.6519 0.8708; 0.5672 0.9089 0.1736; 0.6770 0.9048 0.4198; 0.5673 0.9051 0.6715; 0.6738 0.9083 0.9291; 0.8890 0.1018 0.1179; 0.8650 0.1049 0.3729; 0.8871 0.1035 0.6261; 0.8555 0.1111 0.8735; 0.8160 0.3391 0.1817; 0.9314 0.3403 0.4273; 0.8222 0.3383 0.6821; 0.9411 0.3369 0.9364; 0.8936 0.6128 0.1258; 0.8584 0.6100 0.3755; 0.8829 0.6077 0.6259; 0.8717 0.6078 0.8759; 0.8217 0.8456 0.1761; 0.9294 0.8447 0.4250; 0.8171 0.8416 0.6760; 0.9345 0.8555 0.9228"}}, "notes_on_the_results": {"doubts": ["The cell that is listed as tetragonal is so only on average. It has distorted with the cell's own period, and only 39% of the Hf and Zr that could have eight bonds keep them. An undistorted tetragonal phase would lie higher.", "In LDA, the Pbcn phase relaxed to a structure nearer to the polar phase. It ended 0.14 Å rms from the pure polar phase, with 0 atoms over 0.7 Å from its sites, and 9% of the way to another variant of it."]}, "run_times": ["one phase's search with PET-MAD, and its r²SCAN+rVV10 relaxations in our DFT code, 20 runs (95 atoms): 451 to 2,283 s each on 8 vCPUs (AMD EPYC, Intel Xeon).", "tighter r²SCAN+rVV10 relaxations of the phases in our DFT code, 15 runs (95 atoms): 60 to 290 s each on 8 vCPUs (AMD EPYC, Intel Xeon).", "r²SCAN+rVV10 single points in our DFT code, with a search for lower electronic states and Bader charges (95 atoms): 6,126 s on 8 vCPUs (Intel Xeon).", "the phases, bands and saddle relaxed again in r²SCAN, in our DFT code, with steps from PET-MAD (95 atoms): 2,892 s on 8 vCPUs (AMD EPYC).", "tighter r²SCAN relaxations of the phases in our DFT code (95 atoms): 918 s on 8 vCPUs (Intel Xeon).", "r²SCAN single points in our DFT code, with a search for lower electronic states (95 atoms): 1,159 s on 8 vCPUs (AMD EPYC).", "the phases, bands and saddle relaxed again in PBEsol, in our DFT code, with steps from PET-MAD (95 atoms): 1,965 s on 8 vCPUs (AMD EPYC).", "tighter PBEsol relaxations of the phases in our DFT code (95 atoms): 305 s on 8 vCPUs (AMD EPYC).", "PBEsol single points in our DFT code, with a search for lower electronic states (95 atoms): 629 s on 8 vCPUs (Intel Xeon).", "the phases, bands and saddle relaxed again in LDA, in our DFT code, with steps from PET-MAD (95 atoms): 2,411 s on 8 vCPUs (AMD EPYC).", "tighter LDA relaxations of the phases in our DFT code (95 atoms): 404 s on 8 vCPUs (Intel Xeon).", "LDA single points in our DFT code, with a search for lower electronic states (95 atoms): 163 s on 8 vCPUs (AMD EPYC).", "HSE06 single points in our DFT code, with a search for lower electronic states (95 atoms): 4,207 s on 16 vCPUs (Intel Xeon).", "r²SCAN+rVV10 single points in our DFT code, with a search for lower electronic states, 2 runs (95 atoms): 358 to 856 s each on 8 vCPUs (AMD EPYC, Intel Xeon).", "HSE06 single points in our DFT code, with a search for lower electronic states (95 atoms): 118 s on one H100."]}